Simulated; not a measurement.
{"formula": "Ba5Ca", "space_group": "Cmmm", "property": "relaxed structure and formation energy", "method": {"name": "r²SCAN", "program": "dft", "known_error": "On alloys and other crystals with few anions or none in our tests, it missed measured formation enthalpies by 0.05 eV per atom and volumes by 1.5% on average. Its competing phases and elements may have used any of our builds. Put on one zero, their energies agreed within 0.13 meV per atom in nine of ten, but about one magnetic run in fifty ended in another state."}, "notes": ["A learned potential took the relaxation's first steps, and DFT finished it. No distortion of lower symmetry was looked for, except any that an order of spins or orbitals brings, so the crystal may be unstable against one.", "The hull is built from a list of measured and predicted phases of these elements, in the same method. Most of those were relaxed by a learned potential and then loosely by DFT, which in a few left the potential's cell as it was.", "The states at the Fermi level are averaged over about 0.1 eV.", "A label such as Ba1 counts that element's sites, in the structure's order.", "The formation energy is relative to bcc Ba and fcc Ca."], "caution": "Some of these results are doubtful; see the notes after them.", "structure": {"cell": {"a": 7.059, "b": 21.343, "c": 4.944}, "sites": [["Ba", "2a", 0, 0, 0], ["Ba", "4i", 0, 0.3407, 0], ["Ba", "4j", 0, 0.1645, 0.5], ["Ca", "2c", 0.5, 0, 0.5]], "relaxed_in": "r²SCAN", "before_relaxation": {"source": "a calculated one from the Alexandria database", "space_group": "Cmmm", "cell": {"a": 6.929, "b": 20.703, "c": 4.963}, "sites": [["Ba", "2a", 0, 0, 0], ["Ba", "4i", 0, 0.3389, 0], ["Ba", "4j", 0, 0.1674, 0.5], ["Ca", "2c", 0.5, 0, 0.5]]}}, "values": {"formation_energy_eV_per_atom": 0.001, "energy_above_hull_meV_per_atom": 1, "cohesive_energy_eV_per_atom": 2.04, "band_gap_eV": 0.0, "states_at_fermi_level_per_eV_per_atom": 0.91, "unenhanced_sommerfeld_coefficient_mJ_per_K2_per_mol_of_atoms": 2.14, "density_g_per_cm3": 3.24, "volume_Å3_per_atom": 62.07, "magnetic_order": "ferromagnetic", "kind_of_order_is_decided_in_this_method": false, "dimensions_of_bonding": 3, "is_polar": false, "nearest_neighbours_Å": {"Ba–Ca": 4.2, "Ba–Ba": 4.29}, "neighbours": {"Ba1": "10 Ba (4 at 4.29, 4 at 4.90 and 2 at 4.94 Å) and 4 Ca at 4.31 Å", "Ba2": "2 Ca at 4.20 Å and 10 Ba at 4.31 to 4.94 Å", "Ba3": "12 Ba at 4.29 to 5.08 Å and 2 Ca at 4.98 Å", "Ca": "8 Ba (4 at 4.20 and 4 at 4.31 Å)"}, "lowest_mixture_of_other_formulas": [{"formula": "Ba", "share_of_atoms": 0.833}, {"formula": "Ca", "share_of_atoms": 0.167}], "energy_above_that_mixture_meV_per_atom": 1}, "notes_on_the_results": {"notes": ["Another structure of this formula, one from Alexandria in space group P4/mmm, lies 4 meV per atom above the crystal, which counts as a tie, and has nearly the same volume.", "The magnetic order is undecided, since the lowest states are too close to rank with confidence. DFT often gives a metal weak moments that the real one lacks, so this one's may not be real."]}, "run_times": {"relaxation_and_ground_state": ["The learned potential PET-MAD, first guess at the structure, which DFT may not use (6 atoms): 14 s on 4 vCPUs (AMD EPYC).", "r²SCAN single point, 7 runs: from 16 s (6 atoms, 105 k-points, light settings) to 69 s (6 atoms, 96 k-points, spin-polarised, light settings) on 4 vCPUs (Intel Xeon), summing to 4.9 min.", "r²SCAN single point, 6 runs (spin-polarised, light settings): from 11 s (12 atoms, 48 k-points) to 62 s (24 atoms, 32 k-points) on 16 vCPUs, summing to 3.6 min.", "r²SCAN relaxation, 5 runs (spin-polarised): from 22 s (6 atoms, 120 k-points, 6 steps) to 3.0 min (12 atoms, 60 k-points, 7 steps) on 16 vCPUs, summing to 7.2 min.", "r²SCAN single point with band energies (6 atoms, 240 k-points, bands at 127 k-points, spin-polarised): 56 s on 16 vCPUs (Intel Xeon).", "Together these used 3.5 vCPU-hours."]}}